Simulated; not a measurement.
{"formula": "Ge(TeO3)2", "space_group": "P2_1/c", "property": "vacancy", "of": {"defect": "Ge vacancy", "charge": 0}, "method": {"name": "r²SCAN supercell, relaxed in a fixed cell", "program": "dft", "known_error": "In 25 pure metals the vacancy's energy was 0.3 eV from the measured one on average and up to 1.1 eV off, and five vacancies other than O's in compounds with a gap were 0.2 to 1.1 eV too low; no alloy or metallic compound was checked, and of magnetic compounds only two oxides, whose O vacancies were 0.3 and 0.9 eV too high."}, "notes": ["It is in a supercell of 72 atoms that repeats every 10.5 Å.", "In the compound the chemical potential of Ge is at most its element's, and wherever it is lower, the vacancy costs less by as much.", "Only the neutral defect was calculated, though in a crystal with a gap a charged one may cost less.", "The values leave out spin–orbit coupling.", "The remaining notes are on the crystal's structure and ground state.", "The gap in r²SCAN is typically 20 to 30% too narrow, by our tests."], "caution": "Some of these results are doubtful; see the notes after them.", "values": {"formation_energy_with_its_atom_put_in_its_element_eV": 9.67, "element_as": "Ge (space group Fd-3m)", "change_of_net_moment_muB": 0.0}, "structure": {"cell": {"a": 5.249, "b": 7.129, "c": 8.955, "beta": 124.51}, "sites": [["Ge", "2a", 0, 0, 0], ["Te", "4e", 0.3, 0.1565, 0.7804], ["O", "4e", 0.1867, 0.0877, 0.2383], ["O", "4e", 0.2742, 0.7076, 0.588], ["O", "4e", 0.2882, 0.1477, 0.9887]], "relaxed_in": "r²SCAN", "starting_structure": "a measured one from the Crystallography Open Database"}, "ground_state": {"method": "r²SCAN", "program": "dft", "energy_above_hull_meV_per_atom": 0, "magnetic_order": "none"}, "notes_on_the_results": {"notes": ["With no atom moved, it would take 14.41 eV in a run without spin, and perhaps far less with spin.", "Relaxing moves the nearest atoms: 6 O by 0.06 to 0.65 Å outwards. That counts only the distance from the site, and the whole move is up to 1.24 Å. The distances that shorten by 0.4 Å or more, to under 3.6 Å, are 2 O–Te from 3.11 to 2.00 Å, 2 O–Te from 2.93 to 2.10 Å, 2 O–O from 3.29 to 2.63 Å, 2 O–O from 4.38 to 2.85 Å, 2 O–O from 3.97 to 3.04 Å and 4 O–O from 3.97 to 3.36 Å. Further out, 4 Te move by 0.7 Å.", "The crystal's gap in r²SCAN is 4.48 eV, and the vacancy leaves 4.0 empty states in it, about 2.3 eV above the valence band. Its filled levels lie up to about 0.2 eV above the valence band.", "Many real oxides, nitrides and halides trap a hole on one or two anions beside a cation's vacancy, and a functional without exact exchange tends to spread it. So such a vacancy's empty levels may lie much deeper in the gap, and nothing here shows that it is a shallow acceptor.", "A learned potential (PET-OMat) gave DFT its first guess. It also pushed the atoms around this vacancy to look for other minima, and the lowest that it reached in that way led DFT to a higher form. From the undistorted crystal, DFT reached the same energy. Nine further starting structures for DFT had a new bond or two between the vacancy's anions, or one anion moved into the empty site. Those gave no clearly lower form. Also relaxed: the same site from a starting structure with bonded anions, 0.03 eV higher (its largest move is O's 1.07 Å, its shortest new contact is O–O at 1.44 Å and its highest filled level lies about 0.5 eV above the valence band); the same site from a pushed guess, 0.04 eV higher (its largest move is O's 1.09 Å and its shortest new contact is O–Te at 2.00 Å); the same site from a starting structure with bonded anions, 0.20 eV higher (its largest move is O's 1.18 Å, its shortest new contact is O–O at 1.47 Å and its highest filled level lies about 0.5 eV above the valence band); the same site from a starting structure with an anion in the empty site, 0.27 eV higher; the same site from a starting structure with bonded anions, 0.40 eV higher; the same site from a starting structure with an anion in the empty site, 0.47 eV higher; the same site from a starting structure with an anion in the empty site, 0.55 eV higher; the same site from a starting structure with bonded anions, 0.96 eV higher; the same site from a starting structure with bonded anions, 1.57 eV higher; the same site from a starting structure with bonded anions, 1.66 eV higher."]}, "run_times": {"this_property": ["The learned potential PET-OMat, relaxations of a supercell with a vacancy (71 atoms, 1 defect position): 3.0 min on 16 vCPUs (AMD EPYC).", "r²SCAN relaxation in a fixed cell, 13 runs (9 k-points): from 28 s (71 atoms, 9 steps) to 2.5 min (71 atoms, 23 steps) on 16 vCPUs (AMD EPYC), summing to 16 min.", "r²SCAN single point, 28 runs (71 atoms): from 10 s (9 k-points) to 51 s (9 k-points, spin-polarised) on 16 vCPUs (AMD EPYC), summing to 17 min.", "r²SCAN single point, 2 runs (18 atoms): 13 s (36 k-points) and 18 s (72 k-points) on 4 vCPUs (Intel Xeon).", "Together these used 9.5 vCPU-hours.", "Its runs, timed or not, include those on the perfect crystal, but not any shared ones behind its element's energy."]}}